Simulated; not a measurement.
{"formula": "Ca3Sb4", "space_group": "Cmcm", "property": "orbital make-up of the electronic states", "method": {"name": "r²SCAN+rVV10, with Löwdin's projections of the states", "program": "our DFT code", "known_error": "In our tests on 61 crystals, our DFT code and VASP agreed within 0.05 eV on a centre and 1 point on a share nine times in ten, but another choice of orbitals often changes a share by 10 to 60% of itself, and typically moves a centre by 0.1 eV, or by 0.3 for an early metal's d and 0.7 for a metal's p."}, "notes": ["Our DFT code projects the states on free atoms' orbitals, made orthogonal by Löwdin's method, and our own script averages over energy, so counts and shares are approximate.", "A shell's centre is the mean energy of the middle 80% of its filled states, over all its element's atoms, and its marks are the means around their 10% and 90% points. Its count includes its share of the bonds, so a formally empty shell has one too.", "Energies are from the Fermi level, and states are counted down to −17 eV. A shell may have gaps between its marks, so its centre is a mean and needn't be a level. Weight in a distant band can pull a mark far out, and the centre too.", "Densities of states are of both spins, and are converged to about 5%, except beside narrow peaks and in dips. Those at the Fermi level are averaged over about 0.1 eV, so beside a steep edge they take in its tail.", "The rest of the states lies in shells that aren't named, such as most elements' outer s, or in no orbital, as between the atoms. Most metals' empty p shells aren't projected on, so their neighbours' counts and shares take in part of that weight.", "The empty d shell of Ca is projected on for the shares, and not for the counts.", "The d shell of Ca is wide enough to take in part of the neighbours' states, so its weight at the Fermi level can be too high.", "These states are calculated without spin–orbit coupling, which would split Sb 5p."], "structure": {"cell": {"a": 4.338, "b": 11.773, "c": 16.071}, "sites": [["Ca", "4c", 0, 0.0765, 0.25], ["Ca", "8f", 0, 0.3416, 0.0964], ["Sb", "4a", 0, 0, 0], ["Sb", "4c", 0, 0.8082, 0.25], ["Sb", "8f", 0, 0.366, 0.6087]], "relaxed_in": "r²SCAN+rVV10", "starting_structure": "a calculated one from the Alexandria database"}, "values": {"filled_shells": {"Sb 5s": {"electrons_per_atom": 1.8, "centre_eV": -9.26, "lower_mark_eV": -10.9, "upper_mark_eV": -5.1}, "Sb 5p": {"electrons_per_atom": 4.1, "centre_eV": -2.58, "lower_mark_eV": -5.3, "upper_mark_eV": -0.8}}, "states_at_the_fermi_level_per_eV_per_atom": 0.39, "mean_states_per_eV_per_atom_in_ranges_from_the_fermi_level": {"−1.5 to 0 eV": 0.43, "−0.3 to 0 eV": 0.39, "0 to 0.3 eV": 0.41, "0 to 1.5 eV": 0.35}, "shares_at_the_fermi_level_percent": {"Sb 5p": 65, "Ca 3d": 24, "Sb 5s": 5, "the rest": 5}, "states_at_the_fermi_level_per_eV_per_atom_of_its_element": {"Ca 3d": 0.22, "Sb 5s": 0.034, "Sb 5p": 0.44}}, "ground_state": {"method": "r²SCAN+rVV10", "program": "our DFT code", "energy_above_hull_meV_per_atom": 56, "magnetic_order": "none"}, "notes_on_the_results": {"notes": ["Within 1.5 eV of the Fermi level the density of states, per eV and atom and averaged over about 0.1 eV, is highest (0.68) at the lower end of that range. Within 1.5 eV of the Fermi level it is lowest (0.17) at +0.75 eV."]}, "run_times": {"this_property": ["Our DFT code, r²SCAN+rVV10 single point with density of states, 2 runs (14 atoms, 243 k-points, 1,024-point k-mesh for the density of states): 55 s to 2.6 min each on 16 vCPUs.", "Of these, the runs added for the analysis of the shells (methods run: r²SCAN+rVV10) used 15 vCPU-minutes.", "Of these, the runs added for the analysis of the Fermi level (methods run: r²SCAN+rVV10) used 42 vCPU-minutes.", "A calculation may also rest on runs that weren't added for it."]}}